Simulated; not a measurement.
{"formula": "YRh2B", "space_group": "P6_222", "property": "optical response and colour of a metal", "method": {"name": "r²SCAN", "program": "dft", "known_error": "In our tests on 21 metals, its reflectance near 633 nm missed the measured one by 4 percentage points in the median, but by 19 to 28 in copper, TiN and AuAl₂, and in an earlier test by 38 in VN."}, "notes": ["The spectrum is that of independent particles, without local fields or spin–orbit coupling. The free electrons' damping isn't calculated, but taken as 0.1 eV. The transitions between bands are smeared by 0.1 eV, and their lifetimes, which would smooth peaks and dips, are left out.", "A reflectance is a flat surface's at normal incidence, and the colour is that of its mirror reflection in daylight. They and ε are means over polarisations. The film is free-standing and has that mean ε, and the sunlight is AM1.5G. The sphere is far smaller than the wavelength, and a value for a range is a mean over photon energy. The dip is the lowest clear local minimum from 390 to 750 nm, and its place is only rough.", "The lowest plasmon is taken as the first energy at which ε₁ rises through zero with an ε₂ under 2, or under 5 if that zero is sharp. The strongest peak of energy loss can lie far higher. Over 8 eV ε₁ often grazes zero, so the plasmon can be many eV wide, and another zero could have counted. Its energy hasn't been tested against measurement."], "caution": "The crystal's structure or ground state is in some doubt; see the notes after the results.", "structure": {"cell": {"a": 5.325, "c": 7.531}, "sites": [["Y", "3c", 0.5, 0, 0], ["Rh", "6i", 0.1457, 0.2914, 0], ["B", "3d", 0.5, 0, 0.5]], "relaxed_in": "r²SCAN", "starting_structure": "a calculated one from the Alexandria database"}, "values": {"unscreened_plasma_energy_of_free_electrons_eV": 2.65, "least_unscreened_plasma_energy_over_polarisations_eV": 2.44, "polarisation_of_plasmon_and_onset": "across c", "lowest_plasmon_eV": 11.27, "interband_onset_eV": null, "reflectance_percent": {"450 nm": 47, "550 nm": 52, "633 nm": 53, "650 nm": 52}, "permittivity_at_633_nm": {"ε1": 5.5, "ε2": 24}, "dip_in_reflectance": {"wavelength_nm": 510, "reflectance_percent": 47}, "interband_ε2": {"0.5 eV": 68, "0.75 eV": 53, "1 eV": 29, "1.25 eV": 21, "1.5 eV": 19, "2 eV": 24, "3 eV": 15, "5 eV": 7.5}, "colour_CIELAB": {"L*": 77, "a*": 3, "b*": 5, "C*": 5}, "sunlight_absorbed_by_an_opaque_piece_percent": 46, "daylight_through_a_10_nm_film_percent": 25, "width_of_hyperbolic_range_eV": 0.0, "absorption_of_a_small_sphere_in_water_um2_per_um3": {"400 to 700 nm": 14, "700 to 1350 nm": 6.0}, "mean_interband_ε2_from_800_to_2500_nm": 36}, "ground_state": {"method": "r²SCAN", "program": "dft", "energy_above_hull_meV_per_atom": 44, "magnetic_order": "none"}, "notes_on_the_results": {"notes": ["The free electrons' plasma energy is 2.65 eV (2.7 across c and 2.4 along c). The plasmon is given for light polarised across c, where the crystal conducts best. That polarisation's ε₁ first rises through zero at 1.18 eV, but with an ε₂ of 21 that is too damped to count as a plasmon. The lowest zero that is sharp, or has little loss, is the plasmon at 11.27 eV.", "For light polarised across c, the ε₂ of the transitions between bands is already over 1 at 0.3 eV, the lowest energy that is looked at, so no onset is given. A clear window, in which it stays under 1 just above the plasmon, is looked for only where the plasmon lies under 5 eV.", "At 633 nm, depending on the polarisation, it reflects 50% across c and 58% along c, a contrast of 8 points.", "The absorption of a small sphere of it in water has no strong, clear peak between 0.5 and 5 eV, but rises to 65 μm² per μm³ by 5 eV. The sphere's plasmon needs ε₁ near −3.5 and a small ε₂.", "From 6.12 eV to 6.87 eV, ε₁ is negative for one polarisation and positive for another, and that is the widest of several such stretches. But to count as hyperbolic it has to be larger in size than ε₂ in both, and no such range is 0.05 eV wide. Within that stretch it comes nearest at 6.70 eV, where ε is −1.4 + 6.1i across c and 1.7 + 7.3i along c.", "The remaining notes are on the crystal's structure and ground state.", "Another structure of this formula, one built by analogy with a form of CeRh₂Si, in space group Cmcm, lies 44 meV per atom below the crystal."]}, "run_times": {"this_property": ["r²SCAN single point with independent-particle optics (12 atoms, 384 k-points, 175 bands, k·p interpolation between the k-points): 3.0 min on 4 vCPUs (Intel Xeon)."]}}